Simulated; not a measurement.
{"formula": "Sr2ZnIrO6", "space_group": "P-1", "property": "a calculation that gave no result", "of": {"calculation": "magnetocrystalline anisotropy", "settings": {"functional": "r2SCAN", "self-consistent": false}}, "method": {"name": "magnetocrystalline anisotropy, for the crystal as relaxed in r²SCAN", "program": "dft"}, "notes": ["The remaining notes are on the crystal's structure and ground state.", "The magnetic orders were compared without spin–orbit coupling, which is strong on Ir, and can change which is lowest.", "r²SCAN can choose the wrong magnetic order, or give one to a crystal that really has none."], "caution": "The crystal's structure or ground state is in some doubt; see the notes after the results.", "structure": {"cell": {"a": 5.549, "b": 5.554, "c": 5.59, "alpha": 60.51, "beta": 60.4, "gamma": 89.93}, "sites": [["Sr", "2i", 0.2484, 0.7484, 0.5006], ["Zn", "1a", 0, 0, 0], ["Ir", "1e", 0.5, 0.5, 0], ["O", "2i", 0.2172, 0.3005, 0.9987], ["O", "2i", 0.2474, 0.2741, 0.481], ["O", "2i", 0.3113, 0.7948, 0.9765]], "relaxed_in": "r²SCAN", "starting_structure": "a calculated one from the Alexandria database"}, "ground_state": {"method": "r²SCAN", "program": "dft", "energy_above_hull_meV_per_atom": 0, "magnetic_order": "antiferromagnetic"}, "notes_on_the_results": {"notes": ["The anisotropy is not settled, since spin–orbit coupling cants the spins or mixes the levels too strongly for second variation to hold. Second variation gives K = 1.24 MJ/m³, which isn't given as a value. Spin–orbit coupling is added to the collinear state by second variation. In r²SCAN the spin moments within atomic spheres are Ir ±1.14, O3 ±0.18, O2 ±0.16, O1 ±0.18 μB. Without spin–orbit coupling, and on a rough k-mesh, the gap is about 0.6 eV. The finest k-mesh has 512 points, with 140 empty bands and a smearing of 0.05 eV.", "The remaining notes are on the crystal's structure and ground state.", "The crystal's relaxation began in space group C2/m with 10 atoms in the primitive cell, and didn't keep that symmetry.", "Without a U, the gap in r²SCAN of a compound with moments on an open d shell can be several times too narrow."]}, "run_times": {"this_calculation": ["r²SCAN single point with force-theorem magnetic anisotropy, 2 runs (20 atoms, 64 k-points, spin-polarised): 60 s and 3.4 min (512-point k-mesh for the non-self-consistent bands) on 16 vCPUs (AMD EPYC).", "pymatgen, Ewald sums of magnetic dipoles: 2 s on 4 vCPUs (AMD EPYC).", "Together these used 70 vCPU-minutes."]}}